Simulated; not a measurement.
{"formula": "PbSe", "space_group": "Fm-3m", "property": "core-level shift in X-ray photoemission", "of": {"line": "Pb 4f", "reference": "lead, in space group 225"}, "method": {"name": "r²SCAN without spin–orbit coupling, with a core electron taken out of one atom in a supercell of 32 atoms, and the valence electrons relaxed (ΔSCF). Our own script subtracts the reference crystal's result", "program": "VASP 6.6.1, with our DFT code and pydefect 0.10.1 for a charged supercell's images", "known_error": "In our tests on 31 lines of mostly covalent crystals with a gap and no oxygen or halogen, it missed the measured shifts by 0.3 eV on average, usually too high, and by about 0.9 in diamond, AlN and ZnS, while in ionic oxides most shifts were about 1 eV too high."}, "notes": ["The hole leaves the supercell charged. The screening part includes a correction of +0.12 eV for its periodic images, with the electrons' permittivity of 17.6 that our DFT code gives in r²SCAN.", "Counted from the valence band's top, as the known error's measurements of such crystals are too, a shift tells as much of that top as of the atom's charge. Counted from the Fermi level, as most spectra are, the line would lie higher by up to that top's real distance from the conduction band. The top is r²SCAN's, whose error differs between kinds of state, so a small shift between two crystals with unlike tops may be the functional's.", "A positive shift is a higher binding energy than the reference's. The initial-state part is from the level's depth in the ground state, and the screening part is positive where the hole is screened less well than in the reference. Satellites, vibrations and surfaces are left out.", "The level's depth is from the crystal's own cell, and the screening part from two runs of the supercell with the same settings, with the hole and without. There the hole's atom is a species of its own, and the others may have softer PAW files.", "The reference was calculated at its measured structure.", "The remaining notes are on the crystal's structure and ground state.", "Without spin–orbit coupling, the gap in r²SCAN+rVV10 of a compound of Pb, Bi or Po can be far wider than the real one, as it is in PbTe and Bi₂Te₃.", "With spin–orbit coupling a gap in r²SCAN+rVV10 is usually too narrow, so it needn't be nearer the real one than the gap without."], "structure": {"cell": {"a": 6.14}, "sites": [["Pb", "4a", 0, 0, 0], ["Se", "4b", 0.5, 0.5, 0.5]], "relaxed_in": "r²SCAN+rVV10", "starting_structure": "a measured one from the Crystallography Open Database"}, "values": {"binding_energy_from_the_valence_band_top_eV": 137.33, "binding_energy_shift_eV": 0.43, "initial_state_part_eV": -0.27, "screening_part_eV": 0.7, "counted_from": "the valence band's top", "reference_counted_from": "the Fermi level"}, "ground_state": {"method": "r²SCAN+rVV10", "program": "our DFT code", "energy_above_hull_meV_per_atom": 0, "magnetic_order": "none"}, "notes_on_the_results": {"notes": ["The remaining notes are on the crystal's structure and ground state.", "An estimate puts this formula's other structure higher. It rests on a stored DFT result in our DFT code's r²SCAN+rVV10."]}, "run_times": {"this_property": ["Our DFT code, r²SCAN DFPT permittivity and Born charges with their ground state (2 atoms, 8×8×8 k-mesh, 8×8×8 k-mesh for the density and further k-points of its own for the field's response): 22 s on 4 vCPUs (AMD EPYC).", "pydefect, image-charge correction: 1 s on 4 vCPUs (AMD EPYC).", "Its runs, timed or not, include those on its reference."]}}